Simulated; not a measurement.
{"formula": "Nb3Ir2Pt", "space_group": "P4/mmm", "property": "electric field gradients and quadrupole couplings", "method": {"name": "r²SCAN", "program": "dft", "known_error": "These runs use's own PAW data, which differ from the ground state's."}, "notes": ["The gradients are for atoms at rest. Vzz is the tensor's principal value of largest size. A coupling is the size of eQVzz/h, for the isotope's tabulated quadrupole moment Q (Stone, IAEA, INDC(NDS)-0833, 2021). A site's number counts its element's sites in the structure's order.", "Spin–orbit coupling is left out, which can move the gradients at and beside Ir and Pt. In our tests it moved some heavy elements' by next to nothing, and Bi's in Bi₂Se₃ by over half.", "We haven't compared a gradient at Pt with measurement, so the known error doesn't cover it."], "caution": "Some of these results are doubtful; see the notes after them.", "values": {"sites": {"Nb1": {"Vzz_1e21_V_per_m2": -1.89, "asymmetry": 0.0, "isotope": "93Nb", "quadrupole_coupling_size_MHz": 14.6, "highest_NQR_line_MHz": 2.44}, "Nb2": {"Vzz_1e21_V_per_m2": -0.2, "asymmetry": 0.0, "isotope": "93Nb", "quadrupole_coupling_size_MHz": 1.57, "highest_NQR_line_MHz": 0.262}, "Ir": {"Vzz_1e21_V_per_m2": 5.48, "asymmetry": 0.0, "Vzz_axis": "along c", "isotope": "191Ir", "quadrupole_coupling_size_MHz": 108, "highest_NQR_line_MHz": 54.1}, "Pt": {"Vzz_1e21_V_per_m2": -5.93, "asymmetry": 0.0}}}, "structure": {"cell": {"a": 2.841, "c": 11.862}, "sites": [["Nb", "1a", 0, 0, 0], ["Nb", "2g", 0, 0, 0.3268], ["Ir", "2h", 0.5, 0.5, 0.1659], ["Pt", "1d", 0.5, 0.5, 0.5]], "relaxed_in": "r²SCAN", "starting_structure": "a calculated one from the Alexandria database"}, "ground_state": {"method": "r²SCAN", "program": "dft", "energy_above_hull_meV_per_atom": 0, "magnetic_order": "none"}, "notes_on_the_results": {"notes": ["At Ir, a coarser mesh of k-points changes the gradient by 6%.", "By Löwdin's projections in the DFT code, Ir's d orbitals hold 7.89 electrons, and dxy + dx²−y² − (dxz + dyz)/2 − dz² is +0.02, with z along the axis of Vzz. These counts move charge from anions to cations, so they compare only between sites with like neighbours, and to about 0.03 electron. A positive imbalance makes Vzz more positive, but uneven p orbitals, which aren't counted, often outweigh it.", "The gradient at Pt is what is left of large parts that cancel.", "The gradient at Ir is less sure than the known error says.", "At Nb1, Nb2 and Pt, a coarser mesh of k-points may change the gradient by up to a quarter, or by 0.04 × 10²¹ V/m² where it is small."]}, "run_times": {"this_property": ["r²SCAN single point with electric field gradients (6 atoms, 4,000 k-points): 57 s on 4 vCPUs (Intel Xeon).", "r²SCAN single point with electric field gradients on a coarser k-mesh as a check (6 atoms, 1,936 k-points): 40 s on 4 vCPUs (Intel Xeon).", "r²SCAN single point (6 atoms, 864 k-points): 15 s on 4 vCPUs (AMD EPYC).", "Together these used 7.5 vCPU-minutes."]}}